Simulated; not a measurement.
{"title": "Co-reactant's ligand exchange, on α-cristobalite SiO₂(101) with 4.9 single silanols per nm²: first Ta(NtBu)(NMe₂)₃ binds at O–H and loses NMe₂ as HNMe₂; and in this step NH₃ replaces the grafted group's NMe₂ with NH₂, releasing HNMe₂", "sort": "co-reactant's ligand exchange", "process": "Steps of this sort occur in a co-reactant's half-cycle of atomic layer deposition. These molecules and this surface are one of many combinations that were calculated for comparison, and need not be a working process.", "equation": "O–Ta(NtBu)(NMe₂)₂* + NH₃ → O–Ta(NtBu)(NH₂)(NMe₂)* + HNMe₂", "notation": "A star marks what is bound to the surface. The atoms before a grafted atom count the surface's hydrogens that its ligands have taken, and it may be bonded to more. NtBu is tert-butylimido and NMe₂ is dimethylamido.", "surface": "α-cristobalite SiO₂(101) with 4.9 single silanols per nm², carrying the product of O–H* + Ta(NtBu)(NMe₂)₃ → O–Ta(NtBu)(NMe₂)₂* + HNMe₂. Its Ta atom is bonded to one O of the face's own", "molecules": ["Ta(NtBu)(NMe₂)₃, (tert-butylimido)tris(dimethylamido)tantalum", "NH₃, ammonia", "HNMe₂, dimethylamine"], "series": [{"series": "on several surfaces: first Ta(NtBu)(NMe₂)₃ binds at X–H and loses NMe₂ as HNMe₂; and in this step NH₃ replaces the grafted group's NMe₂ with NH₂, releasing HNMe₂", "what_changes": "the surface", "here": "α-cristobalite SiO₂(101) with 4.9 single silanols per nm²"}, {"series": "on α-cristobalite SiO₂(101) with 4.9 single silanols per nm²: first Ta(NtBu)L₃ binds at O–H and loses L as HL; and in this step NH₃ replaces the grafted group's L with NH₂, releasing HL", "what_changes": "the ligand L", "here": "NMe₂"}, {"series": "on α-cristobalite SiO₂(101) with 4.9 single silanols per nm²: first a precursor of Ta binds at O–H and loses NMe₂ as HNMe₂; and in this step NH₃ replaces the grafted group's NMe₂ with NH₂, releasing HNMe₂", "what_changes": "the rest of the precursor", "here": "Ta(NtBu)(NMe₂)₃"}, {"series": "on α-cristobalite SiO₂(101) with 4.9 single silanols per nm²: first Ta(NtBu)(NMe₂)₃ binds at O–H and loses NMe₂ as HNMe₂; and in this step HY replaces the grafted group's NMe₂ with Y, releasing HNMe₂", "what_changes": "the molecule HY", "here": "NH₃"}], "method": {"slab": "The slab was cut from the bulk crystal, with two sheets of tetrahedra. Its lowest layers are held at the bulk's places, and their cut bonds are capped with H. Its top was annealed with the learned potential PET-MAD-S 1.6, and r²SCAN+rVV10 then chose among several forms. The cell has r²SCAN+rVV10's own lattice constants. For this record DFT relaxed all but the 40 held atoms of the slab's 144 (TaSi₃₂C₈H₃₆N₃O₆₄), in a periodic cell of 12.86 by 12.86 Å at 99° (1.63 nm²) that is 27.5 Å high. Any DFT that went into making the slab beforehand, as for its lattice constants, was done in our DFT code, another plane-wave PAW code.", "dft": "Plane-wave PAW DFT in VASP 6.6.1, with a cutoff of 500 eV, the Γ point alone, Gaussian smearing of 0.01 eV and a dipole correction. Each gas is one molecule in a box, at the same cutoff. The PAW datasets are VASP's C_GW_new, H_GW, N_GW_new, O_GW_new, Si and Ta_sv_GW, whose projectors are applied in real space on slabs. Structures were converged on r²SCAN+rVV10's own forces, to 0.03 eV/Å unless a doubt says otherwise, by our optimiser, in which a learned potential only chooses the next point. Each energy is then a single point from a fresh start, with its total moment held at a whole number. Where a closed shell on a slab had orbitals that polarise easily, or a narrow gap, a start with opposed moments was tried too, and a triplet if that won, if the gap was narrow or, in r²SCAN+rVV10, if one atom had filled and empty levels close together. A molecule with a small gap was tried at other total moments. Other methods began from r²SCAN+rVV10's moments, and on a slab kept an open shell's total. The lowest state is given, and that search can miss a lower one. The values in HSE06-D3(BJ), rev-vdW-DF2 and RPBE are such single points on r²SCAN+rVV10's structures, and not those methods' own minima or saddles. RPBE has no dispersion term, so can put a state that dispersion binds, as it does a large adsorbed molecule, far too high. Short launches in RPBE start each run, seed its spins, and print the charges of r²SCAN+rVV10's orbitals, which they then hold still. Their energies and forces, of which VASP can warn, aren't used.", "search": "Paths were searched with the potential PET-MAD (PET-MAD-S 1.6, learned from r²SCAN without spin), with D3(BJ) added. From 6 choices of reacting atoms it relaxed 224 poses with the bonds half made, tried to climb from 34 of them to saddles, and drove the bonds from 20 other starts, and found 31 paths, repeats included. The choices were of these sorts: at the grafted Ta, with the molecule's hydrogen going straight to the NMe₂; at the grafted Ta, with the molecule's proton passed on by an OH bonded to one Si. A second learned potential made 149 further searches for saddles and relaxed 200 poses of the adsorbed gas. The path that is given began as the second potential's proposal. 5 of the lowest paths were then tried in DFT. The record gives one that runs downhill from the gas if there is one, and otherwise the lowest, preferring those without side reactions. Each saddle has a negative curvature in DFT, and was followed down on both sides. A lower path, or another reaction altogether, may exist. Any barrier between the gas and the path's start wasn't searched for in DFT.", "zero_point_terms": "They are harmonic, from the vibrations of 17 atoms at and around the reacting bonds, with all the others held. Each is for r²SCAN+rVV10's own states, and needn't suit a method whose value is between others. DFT's are from central differences of 0.03 Å, which soften the turning of an X–H, so that a free H₂'s or HF's reads up to about 200i cm⁻¹. "}, "known_errors": ["This sort of step missed our check against measurements. Against 4 measured apparent activation energies, of silanes with silica's OH and of water with Al–CH₃, with zero-point terms added, r²SCAN+rVV10 was off by 0.27 eV on average (31% of their mean size), and too low in 2. On the same structures the error was 0.26 eV (30%) in HSE06-D3(BJ), 0.28 eV (33%) in rev-vdW-DF2, 0.48 eV (56%) in RPBE. Of 5 differences over 0.3 eV between those cases, r²SCAN+rVV10 had the right sign in 3, and was off by 0.45 eV (55%) on average. One reference was measured in supercritical CO₂, and one is our slope through two measured rates. No barrier of a metal precursor, or on a nitride, was checked. As a rough test of energies, one molecule's ligand exchanges in r²SCAN+rVV10 released this share of a whole cycle's measured heat, which includes the film's condensation: 72% for Al₂O₃. These checks, and any counts of repeated searches, are from calculations in our DFT code, another code. On our DFT code's structures for 81 cases, VASP's barriers and energies differed from that code's by a mean 0.016 eV in r²SCAN+rVV10 (1.4% of their mean size), by 0.009 eV or less in HSE06-D3(BJ) and RPBE (under 1%), and by 0.031 eV in rev-vdW-DF2 (3%). In the 38 quickest of 64 cases that were repeated whole, r²SCAN+rVV10's values differed by a median 0.013 eV (1%). But three of those searches ended with another path or site, and had values up to fourfold, or 1.5 eV, apart.", "In 97 random steps of this kind, searched with one potential, a second search with twice the tries found a path more than 0.1 eV lower, or one with no barrier, in 16, where barriers averaged 0.9 eV. Three slower ones hadn't ended, and neither search can find a mechanism that wasn't among its routes.", "In our DFT code, a finer k-mesh moved barriers and reaction energies by under 0.01 eV on average (under 1%), and by 0.17 eV at most.", "Energies are electronic ones, extrapolated to no smearing, with no zero-point, thermal or entropy terms and no spin–orbit coupling. They hold for this slab and coverage, and the slab's size wasn't varied for this case."], "doubts": ["Some of these results are doubtful; see the notes after them."], "reacting_bonds": {"site_and_mechanism": "at the grafted Ta, with the molecule's hydrogen going straight to the NMe₂", "bonds_to_form": ["H146–N137", "Ta112–N145"], "bonds_to_break": ["N145–H146"], "bonds_free_to_break_or_stay": ["Ta112–N137"]}, "outcome": "One saddle was found on the path.", "values": [{"quantity": "barrier", "definition": "The energy of the saddle less that of the adsorbed complex. The path itself starts 0.16 eV above the latter, and no barrier between those two was calculated.", "eV": {"r²SCAN+rVV10": 0.92, "HSE06-D3(BJ)": 0.91, "rev-vdW-DF2": 0.91, "RPBE": 0.91}, "agreement": "The slab's 3 methods with dispersion span 0.01 eV, or 1% of r²SCAN+rVV10's value.", "zero_point_term_to_add_eV": {"r²SCAN+rVV10": -0.16}}, {"quantity": "saddle's energy from the gas", "definition": "The energy of the saddle less that of the reactants apart. It's negative where the saddle lies below the gas's level.", "eV": {"r²SCAN+rVV10": 0.17, "HSE06-D3(BJ)": 0.32, "rev-vdW-DF2": 0.26, "RPBE": 0.95}, "agreement": "The slab's 3 methods with dispersion agree on the sign, and span 0.15 eV, or 88% of r²SCAN+rVV10's value. RPBE, without dispersion, has the same sign as r²SCAN+rVV10.", "zero_point_term_to_add_eV": {"r²SCAN+rVV10": -0.02}}, {"quantity": "reverse barrier", "definition": "The energy of the saddle less that of the path's end.", "eV": {"r²SCAN+rVV10": 0.68, "HSE06-D3(BJ)": 0.65, "rev-vdW-DF2": 0.62, "RPBE": 0.52}, "agreement": "The slab's 3 methods with dispersion span 0.06 eV, or 9% of r²SCAN+rVV10's value.", "zero_point_term_to_add_eV": {"r²SCAN+rVV10": -0.15}}, {"quantity": "largest rise", "definition": "Each method's own largest rise from one state to a later one, between the reactants and the products, among the states that it calculated. In r²SCAN+rVV10 it's from the adsorbed complex to the products apart.", "eV": {"r²SCAN+rVV10": 0.95, "HSE06-D3(BJ)": 0.91, "rev-vdW-DF2": 0.91, "RPBE": 0.95}, "agreement": "The slab's 3 methods with dispersion span 0.04 eV, or 4% of r²SCAN+rVV10's value.", "zero_point_term_to_add_eV": {"r²SCAN+rVV10": -0.11}}, {"quantity": "adsorption energy", "definition": "The energy of the adsorbed complex less that of the reactants apart. It's negative where the gas binds, before it reacts. Only places near the reacting sites were searched.", "eV": {"r²SCAN+rVV10": -0.75, "HSE06-D3(BJ)": -0.59, "rev-vdW-DF2": -0.65, "RPBE": 0.04}, "agreement": "The slab's 3 methods with dispersion agree on the sign, and span 0.16 eV, or 21% of r²SCAN+rVV10's value. RPBE, without dispersion, has the opposite sign to r²SCAN+rVV10.", "zero_point_term_to_add_eV": {"r²SCAN+rVV10": 0.14}}, {"quantity": "reaction energy", "definition": "The energy of the products apart less that of the reactants apart. It's negative where the step releases energy. The surface after was relaxed from this path's end, and may not be in its lowest form.", "eV": {"r²SCAN+rVV10": 0.2, "HSE06-D3(BJ)": 0.2, "rev-vdW-DF2": 0.21, "RPBE": -0.14}, "agreement": "The slab's 3 methods with dispersion agree on the sign, and span 0.01 eV, or 5% of r²SCAN+rVV10's value. RPBE, without dispersion, has the opposite sign to r²SCAN+rVV10.", "zero_point_term_to_add_eV": {"r²SCAN+rVV10": 0.03}}, {"quantity": "reaction energy to the lowest product found", "definition": "The same equation's energy, to the lowest product of a separate search over sites and conformers, which a learned potential proposed and DFT relaxed. No path to that product was calculated. This case's series take this value. Its route or site, before it relaxed: at the grafted Ta, with the molecule's proton passed on by an OH bonded to one Si. In it O106 is bonded to H146, Si82 and Ta112; Ta112 is bonded to N117, N128, O98, N145 and O106; N145 is bonded to H148, H147 and Ta112; H146 is bonded to O106.", "eV": {"r²SCAN+rVV10": 0.11, "HSE06-D3(BJ)": 0.15, "rev-vdW-DF2": 0.13, "RPBE": -0.14}, "agreement": "The slab's 3 methods with dispersion agree on the sign, and span 0.04 eV, or 36% of r²SCAN+rVV10's value. RPBE, without dispersion, has the opposite sign to r²SCAN+rVV10."}, {"quantity": "reaction energy before anything leaves", "definition": "The energy of the path's end less that of the reactants apart.", "eV": {"r²SCAN+rVV10": -0.51, "HSE06-D3(BJ)": -0.33, "rev-vdW-DF2": -0.37, "RPBE": 0.43}, "agreement": "The slab's 3 methods with dispersion agree on the sign, and span 0.18 eV, or 35% of r²SCAN+rVV10's value. RPBE, without dispersion, has the opposite sign to r²SCAN+rVV10.", "zero_point_term_to_add_eV": {"r²SCAN+rVV10": 0.13}}, {"quantity": "desorption energy of what leaves", "definition": "The energy of the products apart less that of the path's end. It includes the surface's relaxation afterwards, and no barrier to it was searched for.", "eV": {"r²SCAN+rVV10": 0.71, "HSE06-D3(BJ)": 0.53, "rev-vdW-DF2": 0.57, "RPBE": -0.57}, "agreement": "The slab's 3 methods with dispersion agree on the sign, and span 0.18 eV, or 25% of r²SCAN+rVV10's value. RPBE, without dispersion, has the opposite sign to r²SCAN+rVV10.", "zero_point_term_to_add_eV": {"r²SCAN+rVV10": -0.1}}], "rate_constants": {"about": "log₁₀ of rates in s⁻¹ over one saddle at one site, by harmonic transition-state theory. Each takes its method's energies, and r²SCAN+rVV10's quantum vibrations of the atoms that the zero-point terms cover, with those under 50 cm⁻¹ raised to that. The spread is that of the methods with dispersion. It isn't the whole error, since tunnelling, other paths, anharmonic motion and the other atoms' entropy are left out. None is given where a barrier is too low for the theory, or from a molecule that the method binds by under 3kT. They haven't been checked against measurements, and aren't rates of growth or etching.", "tables": [{"of": "From the gas over the saddle. It's for a free site and an ideal gas at 1 Torr, and holds while adsorbed molecules mostly desorb again. None is given where they would mostly fill the site.", "rates": [{"celsius": 100, "log10_per_second": {"r²SCAN+rVV10": -0.1, "HSE06-D3(BJ)": -2.1, "rev-vdW-DF2": -1.3, "RPBE": -10.6}, "spread_in_decades": 2.0}, {"celsius": 200, "log10_per_second": {"r²SCAN+rVV10": 0.3, "HSE06-D3(BJ)": -1.3, "rev-vdW-DF2": -0.7, "RPBE": -8.0}, "spread_in_decades": 1.6}, {"celsius": 300, "log10_per_second": {"r²SCAN+rVV10": 0.6, "HSE06-D3(BJ)": -0.7, "rev-vdW-DF2": -0.2, "RPBE": -6.3}, "spread_in_decades": 1.3}, {"celsius": 400, "log10_per_second": {"r²SCAN+rVV10": 0.8, "HSE06-D3(BJ)": -0.3, "rev-vdW-DF2": 0.1, "RPBE": -5.0}, "spread_in_decades": 1.1}]}, {"of": "From the adsorbed complex over the saddle. The molecule can desorb instead, so this doesn't rank gases by how readily they react.", "rates": [{"celsius": 100, "log10_per_second": {"r²SCAN+rVV10": 2.5, "HSE06-D3(BJ)": 2.6, "rev-vdW-DF2": 2.6, "RPBE": null}, "spread_in_decades": 0.1}, {"celsius": 200, "log10_per_second": {"r²SCAN+rVV10": 4.7, "HSE06-D3(BJ)": 4.8, "rev-vdW-DF2": 4.8, "RPBE": null}, "spread_in_decades": 0.1}, {"celsius": 300, "log10_per_second": {"r²SCAN+rVV10": 6.2, "HSE06-D3(BJ)": 6.3, "rev-vdW-DF2": 6.3, "RPBE": null}, "spread_in_decades": 0.1}, {"celsius": 400, "log10_per_second": {"r²SCAN+rVV10": 7.2, "HSE06-D3(BJ)": 7.3, "rev-vdW-DF2": 7.3, "RPBE": null}, "spread_in_decades": 0.1}]}, {"of": "Backwards from the path's end over the saddle. The molecule can desorb instead, so this doesn't rank gases by how readily they react.", "rates": [{"celsius": 100, "log10_per_second": {"r²SCAN+rVV10": 5.5, "HSE06-D3(BJ)": 5.9, "rev-vdW-DF2": 6.2, "RPBE": null}, "spread_in_decades": 0.7}, {"celsius": 200, "log10_per_second": {"r²SCAN+rVV10": 7.0, "HSE06-D3(BJ)": 7.4, "rev-vdW-DF2": 7.6, "RPBE": null}, "spread_in_decades": 0.6}, {"celsius": 300, "log10_per_second": {"r²SCAN+rVV10": 8.0, "HSE06-D3(BJ)": 8.3, "rev-vdW-DF2": 8.5, "RPBE": null}, "spread_in_decades": 0.5}, {"celsius": 400, "log10_per_second": {"r²SCAN+rVV10": 8.7, "HSE06-D3(BJ)": 9.0, "rev-vdW-DF2": 9.2, "RPBE": null}, "spread_in_decades": 0.5}]}]}, "notes": ["HSE06-D3(BJ)'s exact exchange is on VASP's coarser grid (PRECFOCK = Fast). "], "states": {"about": "All of these are r²SCAN+rVV10's, unless a key names another method. An atom's number is its place in the cell, and a bonded neighbour is any atom within about 1.3 times the sum of the covalent radii, which at a saddle can be a mere contact. Energies count from the surface before the step, with any arriving gas far away. An imaginary wavenumber is from DFT's curvature along a direction that the optimiser's model gave, so its size is roughly a lower limit. Stiff vibrations are the harmonic ones above 1300 cm⁻¹, of the atoms around the reacting bonds alone. A slab's gap and edges are those of the whole thin slab at its k-points, surface states and underside included, so they aren't the material's own. Where a molecule has no bound empty level, its LUMO is a state of its box. The dipole is the whole cell's, and is positive where its positive end is on top. Bader's charges are from VASP's smooth valence density, in basins that critic2 found, and in tests lay up to 0.23 e from those of our DFT code (about 6% of Si's, and 10% of H's). ", "in_order": [{"state": "the surface before the step", "is": "a minimum", "lengths_Å": {"Ta112–N137": 1.97}, "bonded_neighbours_Å": {"Ta112": "N117 1.81, N128 1.97, N137 1.97, O98 1.92", "N137": "C136 1.45, C138 1.46, Ta112 1.97"}, "bader_charges_e": {"Ta112": 2.52, "N137": -1.29}, "gap_eV": {"r²SCAN+rVV10": 4.33, "HSE06-D3(BJ)": 5.11}, "band_edges_from_the_vacuum_eV": {"r²SCAN+rVV10": {"highest_filled": -5.35, "lowest_empty": -1.02}, "HSE06-D3(BJ)": {"highest_filled": -5.97, "lowest_empty": -0.86}}, "dipole_e_Å": 0.5}, {"state": "the arriving gas", "is": "a molecule of NH₃", "lengths_Å": {"N145–H146": 1.01}, "stiff_vibrations_per_cm": [1663, 1665, 3449, 3570, 3574], "bonded_neighbours_Å": {"N145": "H147 1.01, H146 1.01, H148 1.01", "H146": "N145 1.01"}, "bader_charges_e": {"N145": -1.23, "H146": 0.41}, "homo_lumo_gap_eV": {"r²SCAN+rVV10": 6.21, "HSE06-D3(BJ)": 6.75}}, {"state": "the adsorbed complex", "is": "a minimum off the path, the lowest that was found with the gas whole, which may lie at another site", "energy_eV": -0.75, "lengths_Å": {"N145–H146": 1.02, "N145–Ta112": 2.32, "H148–Ta112": 2.82}, "bonded_neighbours_Å": {"Ta112": "N117 1.83, N137 1.98, N128 2.03, N145 2.32, O98 2.00", "N145": "H147 1.01, H148 1.02, H146 1.02, Ta112 2.32", "H146": "N145 1.02", "H148": "N145 1.02"}, "bader_charges_e": {"Ta112": 2.57, "N145": -1.33, "H146": 0.51, "H148": 0.47, "sum over the atoms from the gas": 0.1}, "gap_eV": {"r²SCAN+rVV10": 3.71, "HSE06-D3(BJ)": 4.62}, "dipole_e_Å": 0.46}, {"state": "the path's start", "is": "a minimum", "energy_eV": -0.59, "lengths_Å": {"H146–N137": 3.02, "Ta112–N145": 2.37, "N145–H146": 1.02, "Ta112–N137": 2.0}}, {"state": "the saddle", "is": "a saddle", "energy_eV": 0.17, "lengths_Å": {"H146–N137": 1.33, "Ta112–N145": 2.24, "N145–H146": 1.26, "Ta112–N137": 2.2}, "angles_deg": {"N145–H146–N137": 139, "Ta112–N137–H146": 77, "H146–N145–Ta112": 77, "N137–Ta112–N145": 66}, "imaginary_wavenumber_per_cm": 1179, "bonded_neighbours_Å": {"Ta112": "N117 1.80, N128 1.96, N137 2.20, N145 2.24, O98 1.97", "N137": "H146 1.33, C136 1.45, C138 1.46, Ta112 2.20", "N145": "H148 1.01, H147 1.01, H146 1.26, Ta112 2.24", "H146": "N145 1.26, N137 1.33"}, "bader_charges_e": {"Ta112": 2.56, "N137": -1.27, "N145": -1.41, "H146": 0.5}, "gap_eV": {"r²SCAN+rVV10": 4.08, "HSE06-D3(BJ)": 5.05}, "dipole_e_Å": 0.69}, {"state": "the path's end", "is": "a minimum", "energy_eV": -0.51, "lengths_Å": {"H146–N137": 1.02, "Ta112–N145": 2.04, "N145–H146": 2.27, "Ta112–N137": 2.35}, "bonded_neighbours_Å": {"Ta112": "N117 1.80, N128 2.00, N145 2.04, N137 2.35, O98 1.99", "N137": "H146 1.02, C136 1.47, C138 1.48, Ta112 2.35", "N145": "H147 1.01, H148 1.01, Ta112 2.04", "H146": "N137 1.02"}, "bader_charges_e": {"Ta112": 2.56, "N137": -1.22, "N145": -1.4, "H146": 0.45}, "gap_eV": {"r²SCAN+rVV10": 4.2, "HSE06-D3(BJ)": 4.98}, "dipole_e_Å": 0.7}, {"state": "the surface after the step", "is": "a minimum", "lengths_Å": {"Ta112–N145": 1.98}, "stiff_vibrations_per_cm": [1532, 3507, 3604], "bonded_neighbours_Å": {"Ta112": "N117 1.80, N128 1.95, N145 1.98, O98 1.93", "N145": "H148 1.01, H147 1.01, Ta112 1.98"}, "bader_charges_e": {"Ta112": 2.54, "N145": -1.44}, "gap_eV": {"r²SCAN+rVV10": 4.65, "HSE06-D3(BJ)": 5.46}, "band_edges_from_the_vacuum_eV": {"r²SCAN+rVV10": {"highest_filled": -5.74, "lowest_empty": -1.09}, "HSE06-D3(BJ)": {"highest_filled": -6.37, "lowest_empty": -0.91}}, "dipole_e_Å": 0.54}, {"state": "the leaving gas", "is": "a molecule of C₂H₇N", "lengths_Å": {"H146–N137": 1.01}, "bonded_neighbours_Å": {"N137": "H146 1.01, C136 1.45, C138 1.45", "H146": "N137 1.01"}, "bader_charges_e": {"N137": -1.14, "H146": 0.39}, "homo_lumo_gap_eV": {"r²SCAN+rVV10": 5.13, "HSE06-D3(BJ)": 5.61}}]}, "structures": {"about": "Positions in Å of the reacting groups and the atoms that hold them, with the vacuum along +z. The slab is periodic in its plane, so two bonded atoms may be printed a cell apart. The minima and saddles are r²SCAN+rVV10's.", "the path's start": "O98 1.32 11.21 13.84; Ta112 1.58 11.54 15.74; N117 2.76 12.93 15.85; N128 2.36 9.73 16.12; C136 -0.85 13.09 16.88; N137 -0.33 11.99 16.09; C138 -1.40 11.14 15.58; H139 -0.06 13.80 17.13; H140 -1.63 13.63 16.33; H141 -1.31 12.73 17.82; H142 -1.01 10.34 14.95; H143 -1.98 10.67 16.40; H144 -2.11 11.72 14.98; N145 1.60 11.58 18.11; H146 1.41 12.49 18.51; H147 0.87 10.95 18.44; H148 2.48 11.25 18.49", "the saddle": "O98 1.35 11.10 13.92; Ta112 1.86 11.10 15.82; N117 2.85 12.58 16.07; N128 3.03 9.52 15.96; C136 -1.00 12.40 15.74; N137 -0.29 11.23 16.24; C138 -1.00 9.99 15.91; H139 -0.52 13.31 16.09; H140 -1.02 12.41 14.64; H141 -2.05 12.41 16.09; H142 -0.53 9.15 16.44; H143 -2.05 10.04 16.23; H144 -0.99 9.78 14.84; N145 1.34 10.85 17.99; H146 0.23 11.13 17.46; H147 1.44 9.94 18.43; H148 1.72 11.55 18.63", "the path's end": "O98 1.32 11.02 13.97; Ta112 1.92 10.96 15.87; N117 2.94 12.43 16.07; N128 3.23 9.45 15.76; C136 -1.07 12.13 15.46; N137 -0.42 10.96 16.08; C138 -1.03 9.69 15.63; H139 -0.71 13.04 15.94; H140 -0.81 12.15 14.40; H141 -2.16 12.07 15.56; H142 -0.62 8.86 16.22; H143 -2.12 9.70 15.74; H144 -0.79 9.53 14.58; N145 1.53 10.59 17.84; H146 -0.56 11.04 17.09; H147 0.80 10.02 18.26; H148 2.28 10.67 18.52"}, "notes_on_the_results": {"doubts": ["Another proposed path, which might be lower, came to nothing in DFT. The path has a hump, at which no saddle was found."]}, "run_times": ["search for the lowest product with the learned potential PET-MAD and D3(BJ), 2 runs (148 to 154 atoms): 947 to 996 s each on 16 vCPUs (AMD EPYC).", "first guesses at the step's saddles with the learned potential PET-MAD and D3(BJ), 2 runs (148 to 154 atoms): 514 to 805 s each on 16 vCPUs (AMD EPYC, Intel Xeon).", "relaxations with a learned potential, and not DFT, 3 runs (138 to 148 atoms): 34 to 73 s each on one shared H100.", "checks of the proposed structures with the learned potential PET-MAD and D3(BJ), 3 runs (148 to 154 atoms): 67 to 497 s each on 8 vCPUs (AMD EPYC).", "r²SCAN+rVV10 relaxation in VASP, with the learned potential PET-MAD choosing the steps (112 atoms): 765 s on 16 vCPUs (AMD EPYC).", "r²SCAN+rVV10 single point in VASP, after a rough start in RPBE, 21 runs (112 to 148 atoms): 283 to 1,175 s each on 32 vCPUs (AMD EPYC, Intel Xeon).", "r²SCAN+rVV10 relaxation of a molecule in VASP, with the learned potential PET-MAD choosing the steps, 5 runs (4 to 42 atoms): 94 to 4,165 s each on 8 vCPUs (AMD EPYC).", "r²SCAN+rVV10 single point of a molecule in VASP, after a rough start in RPBE, 4 runs (4 to 42 atoms): 118 to 379 s each on 8 vCPUs (AMD EPYC).", "r²SCAN+rVV10 relaxation in VASP, with the learned potential PET-MAD choosing the steps, 17 runs (138 to 148 atoms): 328 to 2,044 s each on 32 vCPUs (AMD EPYC, Intel Xeon).", "search for the step's paths with the learned potential PET-MAD and D3(BJ) (148 atoms): 5,376 s on 16 vCPUs (Intel Xeon).", "searches for saddles and their ends with a learned potential, and not DFT, 3 runs (148 atoms): 10 to 512 s each on one shared H100.", "turning groups about their bonds, with no energies: 5 s on 4 vCPUs (AMD EPYC).", "r²SCAN+rVV10 search for saddles and their ends in VASP, with the learned potential PET-MAD choosing the steps (148 atoms): 30,258 s on 32 vCPUs (AMD EPYC).", "rev-vdW-DF2 single point in VASP, after a rough start in RPBE, 6 runs (138 to 148 atoms): 722 to 1,441 s each on 16 vCPUs (AMD EPYC, Intel Xeon).", "RPBE single point in VASP, after a rough start in RPBE, 6 runs (138 to 148 atoms): 441 to 992 s each on 16 vCPUs (AMD EPYC).", "HSE06-D3(BJ) single point in VASP, after a rough start in RPBE, 6 runs (138 to 148 atoms): 2,178 to 2,695 s each on 32 vCPUs (AMD EPYC).", "rev-vdW-DF2 single point of a molecule in VASP, after a rough start in RPBE, 2 runs (4 to 10 atoms): 33 to 113 s each on 8 vCPUs (AMD EPYC, Intel Xeon).", "RPBE single point of a molecule in VASP, after a rough start in RPBE, 2 runs (4 to 10 atoms): 15 to 34 s each on 8 vCPUs (AMD EPYC, Intel Xeon).", "HSE06-D3(BJ) single point of a molecule in VASP, after a rough start in RPBE, 2 runs (4 to 10 atoms): 26 to 50 s each on 8 vCPUs (AMD EPYC, Intel Xeon).", "r²SCAN+rVV10 force constants by finite differences in VASP, 5 runs (138 to 148 atoms): 6,037 to 13,513 s each on 32 vCPUs (AMD EPYC, Intel Xeon).", "r²SCAN+rVV10 force constants by finite differences in VASP, 2 runs (4 to 10 atoms): 578 to 4,602 s each on 8 vCPUs (AMD EPYC, Intel Xeon)."]}